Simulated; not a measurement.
{"formula": "TaRhAuZn", "space_group": "P4mm", "property": "plasma frequency and Fermi velocity", "method": {"name": "r²SCAN", "program": "The DFT code and BoltzTraP2 26.3.1", "known_error": "In our tests on 28 metals, its plasma frequencies missed the measured ones by 13% in the median and were mostly too high, most of all in the magnets Fe and FeSn, at 1.7 and 2.6 times the measured."}, "notes": ["BoltzTraP2 interpolated the bands from 720 irreducible k-points. The sums over the Fermi surface are at 300 K, without spin–orbit coupling. The plasma frequency is Drude's, unscreened. All electrons are taken to have one mean free path λ, which isn't calculated. Correlations that make electrons heavier are left out."], "structure": {"cell": {"a": 2.917, "c": 7.256}, "sites": [["Ta", "1a", 0, 0, 0], ["Rh", "1b", 0.5, 0.5, 0.2455], ["Au", "1b", 0.5, 0.5, 0.7148], ["Zn", "1a", 0, 0, 0.4638]], "relaxed_in": "r²SCAN", "starting_structure": "a calculated one from the Alexandria database"}, "values": {"plasma_frequency_eV": 5.33, "rms_fermi_velocity_1e5_m_per_s": 6.51, "resistivity_times_mean_free_path_1e-16_ohm_m2": 11.8, "lowest_plasma_frequency_eV": 4.67, "highest_plasma_frequency_eV": 5.63, "resistivity_times_mean_free_path_along_best_axis_1e-16_ohm_m2": 9.89, "resistivity_times_mean_free_path_along_worst_axis_1e-16_ohm_m2": 19.4}, "ground_state": {"method": "r²SCAN", "program": "dft", "energy_above_hull_meV_per_atom": 61, "magnetic_order": "none"}, "notes_on_the_results": {"notes": ["The plasma frequency is 5.63 eV in the ab plane and 4.67 along c, with a root mean square of 5.33. On their own k-mesh, these sums have 0.40 states per eV and atom at the Fermi level.", "The resistivity times λ is 9.89 × 10⁻¹⁶ Ω m² in the ab plane and 19.4 along c, with a harmonic mean of 11.8."]}, "run_times": {"this_property": ["r²SCAN single point with band energies, 5 runs (4 atoms, 726 k-points): from 13 s (bands at 320 k-points) to 18 s (bands at 720 k-points) on 4 vCPUs (AMD EPYC), summing to 76 s.", "BoltzTraP2, band interpolation and Boltzmann transport, 3 runs (4 atoms, 6 bands): from 12 s (126 irreducible k-points) to 15 s (312 irreducible k-points) on 4 vCPUs (Intel Xeon), summing to 41 s.", "Together these used 7.8 vCPU-minutes."]}}